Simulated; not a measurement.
{"formula": "Ti4OS8Cl6", "space_group": "C2/c", "property": "Bader charges", "method": {"name": "r²SCAN+rVV10, with Bader's analysis of the density", "program": "our DFT code", "known_error": "In our tests on over 100 crystals, our DFT code's and VASP's mean charges of an element differed by 0.01 e in the median, and by about 0.3 e at most, in perchlorates, where our DFT code's match a calculation with all the electrons."}, "notes": ["Sites are numbered by element in the order of the structure's list, and are given only where an element's atoms differ by 0.05 e or more.", "A Bader charge is not an oxidation state: in a salt it's usually smaller, and in an alloy it also counts how the atoms share the space.", "Our own script averages the atoms' charges, and gives any maximum of the density on a bond between two like atoms of a non-metal or metalloid to those atoms."], "caution": "The crystal's structure or ground state is in some doubt; see the notes after the results.", "structure": {"cell": {"a": 9.127, "b": 16.13, "c": 12.632, "beta": 107.56}, "sites": [["Ti", "8f", 0.0517, 0.189, 0.1432], ["Ti", "8f", 0.1802, 0.0324, 0.2881], ["O", "4e", 0, 0.1105, 0.25], ["S", "8f", 0.0122, 0.0678, 0.672], ["S", "8f", 0.1147, 0.2883, 0.2917], ["S", "8f", 0.1864, 0.3453, 0.7661], ["S", "8f", 0.2168, 0.0695, 0.1134], ["Cl", "8f", 0.0543, 0.263, 0.9949], ["Cl", "8f", 0.1066, 0.4624, 0.1319], ["Cl", "8f", 0.1868, 0.1092, 0.4646]], "relaxed_in": "r²SCAN+rVV10", "starting_structure": "a measured one from the Crystallography Open Database"}, "values": {"mean_charges_e": {"Ti": 1.92, "O": -1.27, "S": -0.37, "Cl": -0.58}, "charges_of_unlike_sites_e": {"Cl1": -0.56, "Cl2": -0.54, "Cl3": -0.64}, "mean_basin_volumes_Å3": {"Ti": 8.5, "O": 9.9, "S": 25.9, "Cl": 31.3}}, "ground_state": {"method": "r²SCAN+rVV10", "program": "our DFT code", "energy_above_hull_meV_per_atom": 0, "magnetic_order": "none"}, "notes_on_the_results": {"notes": ["The remaining notes are on the crystal's structure and ground state.", "In our tests on crystals of molecules, so narrow a gap in r²SCAN+rVV10 was typically 25 to 40% narrower than HSE06's."]}, "run_times": {"this_property": ["Our DFT code, r²SCAN+rVV10 single point with Bader charges (38 atoms, 45 k-points): 21 s on 16 vCPUs (AMD EPYC)."]}}